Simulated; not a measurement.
{"formula": "Mn3Pd3Au2", "space_group": "Pmmm", "property": "electric field gradients and quadrupole couplings", "method": {"name": "r²SCAN", "program": "our DFT code", "known_error": "These runs use our DFT code's usual PAW data, as the ground state did."}, "notes": ["The gradients are for atoms at rest. Vzz is the tensor's principal value of largest size. A coupling is the size of eQVzz/h, for the isotope's tabulated quadrupole moment Q (Stone, IAEA, INDC(NDS)-0833, 2021). A site's number counts its element's sites in the structure's order.", "Spin–orbit coupling is left out, which can move the gradients at and beside Au. In our tests it moved some heavy elements' by next to nothing, and Bi's in Bi₂Se₃ by over half.", "The gradients are those of the magnetic state, whose order, uneven filling of the orbitals or slight distortion can give a site a gradient or an asymmetry that the structure's symmetry forbids. Where it makes a site's atoms differ, the largest is given. An NQR line leaves out the hyperfine field of that order, which would split it.", "The remaining notes are on the crystal's structure and ground state.", "r²SCAN can give a metal moments that are too large, or that the real one lacks, and can choose the wrong order.", "r²SCAN's large moments on Mn made several metals' volumes over 5% too large in our tests."], "caution": "Some of these results are doubtful; see the notes after them.", "structure": {"cell": {"a": 3.892, "b": 4.065, "c": 7.831}, "sites": [["Mn", "1a", 0, 0, 0], ["Mn", "2r", 0, 0.5, 0.2617], ["Pd", "1c", 0, 0, 0.5], ["Pd", "1f", 0.5, 0.5, 0], ["Pd", "1h", 0.5, 0.5, 0.5], ["Au", "2s", 0.5, 0, 0.2465]], "relaxed_in": "r²SCAN", "starting_structure": "a calculated one from the Alexandria database"}, "values": {"sites": {"Mn1": {"Vzz_1e21_V_per_m2": -2.1, "asymmetry": 0.28, "isotope": "55Mn", "quadrupole_coupling_size_MHz": 16.8, "highest_NQR_line_MHz": 4.96}, "Mn2": {"Vzz_1e21_V_per_m2": 0.81, "asymmetry": 0.21, "isotope": "55Mn", "quadrupole_coupling_size_MHz": 6.47, "highest_NQR_line_MHz": 1.92}, "Pd1": {"Vzz_1e21_V_per_m2": 4.6, "asymmetry": 0.76, "isotope": "105Pd", "quadrupole_coupling_size_MHz": 73.4, "highest_NQR_line_MHz": 20.2}, "Pd2": {"Vzz_1e21_V_per_m2": 4.48, "asymmetry": 0.25, "isotope": "105Pd", "quadrupole_coupling_size_MHz": 71.5, "highest_NQR_line_MHz": 21.2}, "Pd3": {"Vzz_1e21_V_per_m2": 4.58, "asymmetry": 0.93, "isotope": "105Pd", "quadrupole_coupling_size_MHz": 73.2, "highest_NQR_line_MHz": 19.6}, "Au": {"Vzz_1e21_V_per_m2": 8.52, "asymmetry": 0.69, "Vzz_axis": "along a", "isotope": "197Au", "quadrupole_coupling_size_MHz": 113, "highest_NQR_line_MHz": 60.7}}}, "ground_state": {"method": "r²SCAN", "program": "our DFT code", "energy_above_hull_meV_per_atom": 21, "magnetic_order": "ferrimagnetic"}, "notes_on_the_results": {"notes": ["By Löwdin's projections in our DFT code, Au's d orbitals hold 9.68 electrons, and dxy + dx²−y² − (dxz + dyz)/2 − dz² is +0.01, with z along the axis of Vzz. These counts move charge from anions to cations, so they compare only between sites with like neighbours, and to about 0.03 electron. A positive imbalance makes Vzz more positive, but uneven p orbitals, which aren't counted, often outweigh it.", "The gradient at Pd1, Pd2 and Pd3 is what is left of large parts that cancel. In our repeats of gradients over 0.3 × 10²¹ V/m² that passed our other checks, our DFT code's and VASP's sizes differed by over a quarter at 3 of 36 sites of Pd.", "The gradient at Au is less sure than the known error says. Those of linear gold(I) were 11 to 38% too small, and those of square-planar gold(III) up to 1.9 mm/s off, most of all where the measured one is near zero.", "At Mn1, Mn2, Pd1, Pd2 and Pd3, a coarser mesh of k-points may change the gradient by up to a quarter, or by 0.04 × 10²¹ V/m² where it is small.", "Where the asymmetry is near 1, Vzz's sign and axis say little."]}, "run_times": {"this_property": ["Our DFT code, r²SCAN single point with electric field gradients (8 atoms, 3,150 k-points, spin-polarised): 76 s on 16 vCPUs (Intel Xeon).", "Our DFT code, r²SCAN single point with electric field gradients on a coarser k-mesh as a check (8 atoms, 1,408 k-points, spin-polarised): 67 s on 16 vCPUs (Intel Xeon).", "Our DFT code, r²SCAN single point (8 atoms, 720 k-points, spin-polarised): 54 s on 16 vCPUs (Intel Xeon).", "Together these used 53 vCPU-minutes."]}}